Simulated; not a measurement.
{"formula": "CdPaPuO6", "space_group": "P4_2nm", "property": "orbital make-up of the electronic states", "method": {"name": "r²SCAN+U (U = 1 eV on Pu), with Löwdin's projections of the states", "program": "dft", "known_error": "We haven't tested it with a U on an f shell, and without a U another choice of orbitals often changes a share by 10 to 60% of itself, and typically moves a centre by 0.1 eV, or by 0.3 for an early metal's d and 0.7 for a metal's p."}, "notes": ["The DFT code projects the states on free atoms' orbitals, made orthogonal by Löwdin's method, and our own script averages over energy, so counts and shares are approximate.", "A shell's centre is the mean energy of the middle 80% of its filled states, over all its element's atoms, and its marks are the means around their 10% and 90% points. Its count includes its share of the bonds, so a formally empty shell has one too.", "What a shell has below the lowest energy that is counted, as in the 2s bands of N, O and F, is left out, so its count can be short.", "In our tests against measurement (in arXiv:1505.05245 and arXiv:2007.11150), r²SCAN put the d states of Zn and Cd 1.6 to 3.2 eV too high.", "Energies are from the valence-band top, and states are counted down to −12 eV, or −17 for Cd 4d. A shell may have gaps between its marks, so its centre is a mean and needn't be a level. Weight in a distant band can pull a mark far out, and the centre too.", "The U lowers the filled states of the shell that it acts on and raises the empty ones, so these figures depend on its size.", "In reality the 5f states of Pa and Pu are much changed by spin–orbit coupling and by correlation, which are left out, so their figures are only a rough guide.", "The shares of the highest filled and the lowest empty state are means over any states that are degenerate with them. Those within 0.3 eV can differ, since a flatter band nearby can outweigh that state.", "The rest of the states lies in shells that aren't named, such as most elements' outer s, or in no orbital, as between the atoms. Most metals' empty p shells aren't projected on, so their neighbours' counts and shares take in part of that weight.", "The d shells of Pa and Pu are wide enough to take in part of the neighbours' states, so their weight in the filled states can be too high.", "The remaining notes are on the crystal's structure and ground state.", "Few compounds of Pa have been made, so a missing competing phase is likelier than usual.", "r²SCAN+U can choose the wrong magnetic order, or give one to a crystal that really has none."], "caution": "The crystal's structure or ground state is in some doubt; see the notes after the results.", "structure": {"cell": {"a": 5.069, "c": 10.418}, "sites": [["Cd", "2a", 0, 0, 0], ["Pa", "2a", 0, 0, 0.3323], ["Pu", "2a", 0, 0, 0.6677], ["O", "4c", 0.1804, 0.1804, 0.5023], ["O", "4c", 0.1988, 0.1988, 0.8232], ["O", "4c", 0.2032, 0.2032, 0.1752]], "relaxed_in": "r²SCAN+U (U = 1 eV on Pu)", "starting_structure": "a calculated one from the Alexandria database"}, "values": {"filled_shells": {"Cd 4d": {"electrons_per_atom": 9.9, "centre_eV": -6.4, "lower_mark_eV": -6.6, "upper_mark_eV": -4.9}, "Pa 6d": {"electrons_per_atom": 1.6, "centre_eV": -3.17, "lower_mark_eV": -4.5, "upper_mark_eV": -1.4}, "Pa 5f": {"electrons_per_atom": 1.5, "centre_eV": -1.87, "lower_mark_eV": -3.3, "upper_mark_eV": -0.7}, "Pu 6d": {"electrons_per_atom": 1.5, "centre_eV": -3.15, "lower_mark_eV": -4.5, "upper_mark_eV": -1.6}, "Pu 5f": {"electrons_per_atom": 4.6, "centre_eV": -1.68, "lower_mark_eV": -3.0, "upper_mark_eV": -0.3}, "O 2p": {"electrons_per_atom": 4.7, "centre_eV": -2.18, "lower_mark_eV": -4.0, "upper_mark_eV": -0.7}}, "shares_within_0.3_eV_of_the_valence_band_top_percent": {"O 2p": 57, "Pu 5f": 33, "Pa 5f": 3, "Cd 4d": 2, "Pa 6d": 1, "the rest": 4}, "shares_within_0.3_eV_of_the_conduction_band_bottom_percent": {"Pu 5f": 82, "O 2p": 10, "Pa 5f": 4, "Pa 6d": 1, "the rest": 3}, "shares_of_the_highest_filled_state_percent": {"O 2p": 59, "Pu 5f": 31, "Cd 4d": 2, "Pa 5f": 2, "Pa 6d": 1, "the rest": 6}, "shares_of_the_lowest_empty_state_percent": {"Pu 5f": 69, "Pa 5f": 14, "O 2p": 12, "the rest": 3}, "other_spins_edge_below_the_valence_band_top_eV": 0.45, "other_spins_edge_above_the_conduction_band_bottom_eV": 0.5, "top_and_bottom_have_opposite_spins": false}, "ground_state": {"method": "r²SCAN+U", "program": "dft", "energy_above_hull_meV_per_atom": 86, "magnetic_order": "ferromagnetic"}, "notes_on_the_results": {"notes": ["The remaining notes are on the crystal's structure and ground state.", "The ground state's moments on plutonium are the spins alone, without the orbital moments that spin–orbit coupling brings. The real moments on plutonium, and their order, may be quite different, or they may vanish.", "The electrons with a U may settle in several states, and this is the lowest that a search found in this cell."]}, "run_times": {"this_property": ["r²SCAN+U single point with density of states (18 atoms, 75 k-points, 726-point k-mesh for the density of states, spin-polarised): 1.8 min on 16 vCPUs (Intel Xeon)."]}}